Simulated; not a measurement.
{"formula": "LaCu3Fe4O12", "space_group": "Im-3", "property": "surface energy and band edges", "of": {"face": "(1 0 0)", "terminations": ["2 O, with 2 O at 0.15 Å and 4 Fe at 0.61 Å beneath it as cut", "LaCu3O4, with 2 O at 1.24 Å beneath it as cut"]}, "method": {"name": "r²SCAN+U (U = 2.5 eV on Fe) on a slab", "program": "dft"}, "notes": ["The cut breaks 7.3 Cu–O (1.86 Å), 7.3 Fe–O (2.01 Å) and 7.3 La–O (2.64 Å) bonds per nm², for the two new faces together.", "The slab's two sides differ, so its energy and stress are their means, and any pair of numbers is in the order of the terminations.", "With a U, the d or f electrons at a face may have several states, and no other was sought.", "The slab is bare and stoichiometric. A learned potential (PET-OMat) chose its cut.", "The remaining notes are on the crystal's structure and ground state.", "The measured crystal that matches it was made under high pressure, and may be only metastable at normal pressure.", "In our tests on oxides, the gap in r²SCAN with a U missed measured ones by 0.5 eV on average, and was about as often too wide as too narrow.", "r²SCAN+U can choose the wrong magnetic order, or give one to a crystal that really has none."], "caution": "Some of these results are doubtful; see the notes after them.", "values": {"mean_surface_energy_J_per_m2": null, "ionisation_energy_eV": null, "electron_affinity_eV": null}, "structure": {"cell": {"a": 7.425}, "sites": [["La", "2a", 0, 0, 0], ["Cu", "6b", 0, 0.5, 0.5], ["Fe", "8c", 0.25, 0.25, 0.25], ["O", "24g", 0, 0.1673, 0.313]], "relaxed_in": "r²SCAN+U (U = 2.5 eV on Fe)", "starting_structure": "a measured one from the Crystallography Open Database", "slab": {"atoms": 120, "thickness_A": 22.3, "surface_cell": {"a": 7.42, "b": 7.42, "gamma": 90.0}}}, "ground_state": {"method": "r²SCAN+U", "program": "dft", "energy_above_hull_meV_per_atom": 0, "magnetic_order": "antiferromagnetic"}, "notes_on_the_results": {"notes": ["As cut, the slab has an electric field inside, from a polar cut or from charge that passes between its sides, and it wasn't relaxed. Another termination of this face needn't have one. Such a field tilts a slab's levels, and makes its energy depend on its thickness. So its figures are unreliable, and none is given as a value."], "on_the_method": {"known_error": "None applies, since it gives no value."}}, "run_times": {"this_property": ["The learned potential PET-OMat, first guess at the structure, which DFT may not use (40 atoms): 10 s on 4 vCPUs (AMD EPYC).", "The learned potential PET-OMat, screening and relaxations of candidate slabs, 5 runs: from 10 s (at most 96 atoms) to 4.6 min (at most 96 atoms, 1 face) on 16 vCPUs (AMD EPYC), summing to 15 min.", "r²SCAN+U single point, 15 runs (spin-polarised): from 38 s (40 atoms, 80 k-points) to 29 min (120 atoms, 64 k-points, cell with vacuum) on 16 vCPUs, summing to 1.7 h.", "r²SCAN+U single point, 3 runs (40 atoms, spin-polarised): from 61 s (36 k-points) to 85 s (32 k-points) on 4 vCPUs (AMD EPYC), summing to 3.5 min.", "r²SCAN+U single point, 4 runs (30 k-points, spin-polarised, cell with vacuum): from 17 min (160 atoms) to 74 min (240 atoms) on 32 vCPUs, summing to 2.6 h.", "r²SCAN+U relaxation in a fixed cell, 7 runs (spin-polarised, cell with vacuum): from 2.1 min (80 atoms, 9 k-points, 7 steps) to 24 min (160 atoms, 4 k-points, 15 steps) on 16 vCPUs (AMD EPYC), summing to 61 min.", "r²SCAN+U relaxation in a fixed cell, 4 runs (12 k-points, spin-polarised, cell with vacuum): from 8.0 min (160 atoms, 7 steps) to 38 min (240 atoms, 8 steps) on 32 vCPUs, summing to 1.7 h.", "r²SCAN+U single point with band energies, 2 runs (120 atoms, spin-polarised, cell with vacuum): 9.4 min (16 k-points, bands at 20 k-points) and 16 min (48 k-points, bands at 14 k-points) on 16 vCPUs (AMD EPYC).", "r²SCAN+U single point with band energies (40 atoms, 3×3×3 k-mesh, bands at 1 k-point, spin-polarised): 30 s on 4 vCPUs (AMD EPYC).", "r²SCAN+U single point with band energies, 2 runs (240 atoms, 30 k-points, bands at 14 k-points, spin-polarised, cell with vacuum): 52 to 69 min each on 32 vCPUs (Intel Xeon).", "HSE06 single point with band energies (40 atoms, 3×3×3 k-mesh, bands at 2 k-points, spin-polarised): 44 s on 32 vCPUs (AMD EPYC).", "HSE06 single point, 2 runs (80 atoms, spin-polarised, cell with vacuum): 16 min (6 k-points) and 20 min (9 k-points) on 16 vCPUs (AMD EPYC).", "Together these used 266 vCPU-hours.", "These runs were for 5 cuts of its faces together."]}}